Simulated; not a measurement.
{"formula": "Mg6ZnVO8", "space_group": "P4/mmm", "property": "relaxed structure and formation energy", "method": {"name": "r²SCAN+U (U = 1 eV on V)", "program": "dft", "known_error": "On oxides and halides with a U in our tests, it missed measured formation enthalpies by 0.03 eV per atom and volumes by 1% on average. Its competing phases and elements may have used any of our builds. Put on one zero, their energies agreed within 0.13 meV per atom in nine of ten, but about one magnetic run in fifty ended in another state."}, "notes": ["A learned potential took the relaxation's first steps, and DFT finished it. No distortion of lower symmetry was looked for, except any that an order of spins or orbitals brings, so the crystal may be unstable against one.", "The hull is built from a list of measured and predicted phases of these elements, in the same method. Most of those were relaxed by a learned potential and then loosely by DFT, which in a few left the potential's cell as it was.", "The energies of the metals with a U, and of O₂, F₂ and Cl₂, each have a shift that is fitted to measured formation enthalpies.", "A label such as Mg1 counts that element's sites, in the structure's order.", "The formation energy is relative to hcp Mg, hcp Zn, V's fitted energy and O₂'s fitted energy.", "Our list of phases has no other structure of this formula, so none was compared.", "The relaxed crystal is itself among the listed phases, one from the Materials Project.", "In our tests on oxides, the gap in r²SCAN with a U missed measured ones by 0.5 eV on average, and was about as often too wide as too narrow.", "r²SCAN+U can choose the wrong magnetic order, or give one to a crystal that really has none."], "structure": {"cell": {"a": 4.236, "c": 8.457}, "sites": [["Mg", "1a", 0, 0, 0], ["Mg", "1c", 0.5, 0.5, 0], ["Mg", "4i", 0, 0.5, 0.2493], ["Zn", "1b", 0, 0, 0.5], ["V", "1d", 0.5, 0.5, 0.5], ["O", "2e", 0, 0.5, 0.5], ["O", "2f", 0, 0.5, 0], ["O", "2g", 0, 0, 0.2476], ["O", "2h", 0.5, 0.5, 0.2452]], "relaxed_in": "r²SCAN+U (U = 1 eV on V)", "before_relaxation": {"source": "a calculated one from the Materials Project", "space_group": "P4/mmm", "cell": {"a": 4.297, "c": 8.563}, "sites": [["Mg", "1a", 0, 0, 0], ["Mg", "1c", 0.5, 0.5, 0], ["Mg", "4i", 0, 0.5, 0.2492], ["Zn", "1b", 0, 0, 0.5], ["V", "1d", 0.5, 0.5, 0.5], ["O", "2e", 0, 0.5, 0.5], ["O", "2f", 0, 0.5, 0], ["O", "2g", 0, 0, 0.2467], ["O", "2h", 0.5, 0.5, 0.2452]]}}, "values": {"formation_energy_eV_per_atom": -2.743, "energy_above_hull_meV_per_atom": 54, "band_gap_eV": 1.47, "density_g_per_cm3": 4.27, "volume_Å3_per_atom": 9.49, "magnetic_order": "antiferromagnetic", "kind_of_order_is_decided_in_this_method": true, "net_moment_μB_per_formula_unit": 0.0, "dimensions_of_bonding": 3, "is_polar": false, "nearest_neighbours_Å": {"Mg–O": 2.07, "V–O": 2.12, "Zn–O": 2.12}, "neighbours": {"Mg1, Mg2 and Mg3": "6 O at 2.07 to 2.12 Å [MgO₆ octahedron]", "Zn": "6 O (4 at 2.12 and 2 at 2.13 Å) [ZnO₆ octahedron]", "V": "6 O (4 at 2.12 and 2 at 2.15 Å) [VO₆ octahedron]", "O1": "2 Zn at 2.12 Å, 2 V at 2.12 Å and 2 Mg at 2.12 Å", "O2": "6 Mg (2 at 2.11 and 4 at 2.12 Å)", "O3": "5 Mg (1 at 2.09 and 4 at 2.12 Å) and 1 Zn at 2.13 Å", "O4": "5 Mg (1 at 2.07 and 4 at 2.12 Å) and 1 V at 2.15 Å"}, "shortest_distances_of_other_pairs_Å": {"Mg–Mg": 2.99, "Zn–V": 3.0, "Mg–Zn": 3.0, "Mg–V": 3.0}, "lowest_mixture_of_other_formulas": [{"formula": "MgO", "space_group": "Fm-3m", "share_of_atoms": 0.75, "formation_energy_eV_per_atom": -3.047, "structure_is_from": "the Materials Project"}, {"formula": "ZnV2O4", "space_group": "I4_1/a", "share_of_atoms": 0.219, "formation_energy_eV_per_atom": -2.34, "structure_is_from": "the Materials Project"}, {"formula": "Zn", "share_of_atoms": 0.031}], "energy_above_that_mixture_meV_per_atom": 54}, "notes_on_the_results": {"notes": ["Through its 6 O, Mg1 shares edges with 12 Mg, and corners with 4 Mg (Mg–O–Mg 180°) and 2 Zn. Through its 6 O, Mg2 shares edges with 12 Mg, and corners with 4 Mg (Mg–O–Mg 180°) and 2 V. Through its 6 O, Mg3 shares edges with 8 Mg, 2 Zn and 2 V, and corners with 6 Mg (Mg–O–Mg 178 to 180°). Through its 6 O, Zn shares edges with 8 Mg and 4 V, and corners with 2 Mg and 4 Zn (Zn–O–Zn 180°). Through its 6 O, V shares edges with 8 Mg and 4 Zn, and corners with 2 Mg and 4 V (V–O–V 180°).", "Occupations of the d shells' natural orbitals, out of 1 for each spin, with U = 1 eV on V: V, majority 0.99 × 3, 0.16 × 2 and minority 0.13 × 2, 0.06 × 3.", "Whether the band gap is direct is left open, since the calculated cell, of 32 atoms, is nearly 16 copies of a smaller one, whose bands it folds together."]}, "run_times": {"relaxation_and_ground_state": ["The learned potential PET-OMat, first guess at the structure, which DFT may not use (16 atoms): 9 s on 4 vCPUs (AMD EPYC).", "r²SCAN+U single point, 7 runs: from 10 s (16 atoms, 128 k-points, light settings) to 23 s (16 atoms, 294 k-points, spin-polarised) on 4 vCPUs (AMD EPYC), summing to 1.9 min.", "r²SCAN+U single point, 5 runs (spin-polarised): from 7 s (32 atoms, 75 k-points, light settings) to 15 s (32 atoms, 150 k-points) on 16 vCPUs (AMD EPYC), summing to 56 s.", "r²SCAN+U relaxation, 2 runs (spin-polarised): 14 s (16 atoms, 128 k-points, 6 steps) and 35 s (32 atoms, 150 k-points, 5 steps) on 16 vCPUs (AMD EPYC).", "r²SCAN+U single point with band energies, 3 runs (32 atoms, 150 k-points, spin-polarised): from 19 s (bands at 28 k-points) to 33 s (bands at 64 k-points) on 16 vCPUs (AMD EPYC), summing to 73 s.", "Together these used 56 vCPU-minutes."]}}